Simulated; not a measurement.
{"property": "core-level binding energies and their shifts (XPS)", "surface": "α-quartz SiO₂(10-10) with 7.6 vicinal silanols per nm²", "species": "ZrCl4 (zirconium tetrachloride), adsorbed whole. Its Zr is bonded to 1 O of the surface. It accepts 1 hydrogen bond.", "structure_from": "r²SCAN+rVV10 in our DFT code relaxed it, after a search with a learned potential. It's the lowest structure found in which the adsorbate stays whole, and its reactions, which may lead lower, weren't searched for. In that functional it lies at -1.02 eV from the clean slab and the free adsorbate.", "series": ["Core levels after adsorption of the compounds MCl4 on α-quartz SiO₂(10-10) with 7.6 vicinal silanols per nm², changing the central atom M", "Core levels after adsorption of ZrCl4 on hydroxylated SiO₂, changing its form and face"], "slab": "The slab was cut from the bulk crystal, with six planes of Si. Its lowest layers are held at the bulk's places, and their cut bonds are capped with OH. Its top was annealed with the learned potential PET-MAD-S 1.6, and r²SCAN+rVV10 then chose among several forms. Here its cell has 30 Si, 70 O, 20 H, Zr and 4 Cl in all, on 1.31 nm², which makes 0.76 of the added species per nm².", "definition": "A binding energy is the energy that takes one electron out of that atom's core shell, with the other electrons relaxed and the nuclei held, as in the main line of an X-ray photoelectron spectrum (XPS). It counts from the clean face's vacuum level, with the substrate's own lines held where they are on the clean face, as spectra are aligned in practice. A measured spectrum counts from the sample's Fermi level, and so lies several eV lower, so it's the distances between the lines here, the substrate's included, that compare with one. A shift is this line less the other, so that a positive one is a higher binding energy. Its initial-state part is the change in the depth of the shell's Kohn–Sham level without a hole, and its final-state part is the rest, which is negative where the hole is better screened. Satellites, multiplets and vibrations are left out.", "method": "Plane-wave PAW DFT in VASP 6.6.1, in r²SCAN, HSE06 and PBEsol, all on that one structure, with a cutoff of 450 eV, real-space projectors, Gaussian smearing of 0.05 eV, the Γ point, and the Coulomb kernel cut off across the vacuum. The PAW files are Si_GW, O, H, Zr_sv and Cl_GW. Each energy is the difference of two self-consistent total energies, with and without the hole (ΔSCF). The hole is spherical and has no spin, and the rest of the core is frozen. The runs have no spin. The electron leaves the slab. Our own classical correction turns the thin slab, with a hole in every cell, into a thick solid with one hole. It treats the hole as a charge in a layered dielectric (after Komsa and Pasquarello, Phys. Rev. Lett. 110, 095505, 2013), whose permittivity is the slab's own answer to a field in r²SCAN. With a hole the bands' fillings are held, with few or no empty bands, so VASP's warnings of too few bands and of their order are expected. The energy is minimised until a step gains under 3 meV, or for at most 16 steps (twice, if those still gain over 30), in PBEsol from the ground state's orbitals, and then in each other functional from the last one's. That aims at the state which grows out of the ground state, though where the hole pulls an empty level down, electrons can drift into it. Charges are Bader's, from critic2, and count the hole's own. They're only a rough guide to a shift, since a hole makes its atom's basin swell, and the border between two atoms of one element moves easily. So a species' gain of Bader electrons overstates what the hole draws from the slab, most of all where its atom is bonded to the surface. A bond here is a distance within about 0.4 Å of the sum of two covalent radii.", "scale": "The calculation gives only differences, so each functional is made to match one measured line of each element, which no shift depends on: Zr 3d5/2 at 178.8 eV from the Fermi level in zirconium (as given by the X-Ray Data Booklet), with HSE06 made to match r²SCAN on ZrCl4 gas instead; Cl 2p3/2 at 207.39 eV in HCl gas (as given by Beach, 1985); O 1s at 539.9 eV in H2O gas (as given by Ozaki et al., 2016); Si 2p3/2 at 107.1 eV in SiH4 gas (our estimate from the 107.3 eV that Ozaki et al., 2016 give for Si 2p, which we take for the doublet's centre). ", "known_errors": "Our lab check was on OH, water and small molecules on oxides, half of them on TiO₂. r²SCAN missed 14 measured shifts between two lines of one element in one sample by 0.30 eV on average, or 11% of their mean size (HSE06 by 0.31 eV and PBEsol by 0.29 eV), and by 1.1 at most, and had the right sign in 14 of the 14 of 0.2 eV or more. It missed 4 distances between lines of unlike elements by 0.34 eV on average, or 0.16% (HSE06 by 0.26 eV and PBEsol by 0.53 eV), and by 0.5 at most. That met our own marks. It had no case like this one, with such a species on this sort of substrate, so these values' errors may be larger. A transition metal's own line in a compound is less sure: r²SCAN missed 6 measured shifts of Ti, Cr, Fe and Co between gases by 0.45 eV on average, or 18% (HSE06 by 0.30 eV). The scale of Zr is set in a metallic crystal, and carries over to other materials less well. On such scales r²SCAN's binding energies of gases were off from measurements by -0.1 to +0.1 eV for Sn, -1.2 to -0.3 eV for Ti, -1.1 to -0.3 eV for Cr, +0.3 to +0.4 eV for Fe and +0.2 to +0.9 eV for Co (at most 0.3%), and no other element was tested. A distance between such a line and another element's has that error too, and shifts between like compounds should be surer. On the molecules by which we chose the PAW files, r²SCAN's shifts differed on average from those of all-electron PySCF, whose whole core relaxes, by 0.05 eV for Zr (2%; 4 molecules; 0.05 eV in the final-state part alone), 0.09 eV for Cl (3%; 7 molecules; 0.03 eV in the final-state part alone), 0.03 eV for O (2%; 8 molecules; 0.05 eV in the final-state part alone) and 0.18 eV for Si (7%; 6 molecules; 0.11 eV in the final-state part alone). In tests on a few insulators and semiconductors, a line moved by 0.03 eV on average and 0.16 at most with the holes twice as far apart, at the same coverage (21 holes, in PBEsol); by 0.03 eV on average and 0.10 at most with a thicker slab (9 holes, in PBEsol); by 0.01 eV on average and 0.08 at most with a finer k-mesh (15 holes, in PBEsol); by 0.03 eV on average and 0.13 at most with a cutoff of 600 eV and exact projectors (9 holes, in r²SCAN). Between our thin slabs of one compound, the distance of the substrate's own lines from each other varies by up to about 0.4 eV (0.7 in SrTiO₃). No shift of a surface species from a free molecule was checked against measurements, and such a one also has the error of the face's vacuum level. The lines are for this coverage, and include the field of the species in the other cells. In three PBEsol tests outside metals, a quarter of the coverage moved a line by 0.14 to 0.37 eV, or 14 to 27% of the species' change to the vacuum level. A line also depends on its structure: bonds 0.02 Å shorter moved one molecule's Hf 4f by 0.22 eV.", "substrate": {"about": "Its own lines are of a hole on one atom near the clean slab's middle, which is only 5 Å under its outermost atoms, moved by their initial-state shifts to the mean of that element's atoms there.", "binding_energy_eV": {"Si 2p3/2": {"r²SCAN": 108.79, "HSE06": 108.83, "PBEsol": 108.53}, "O 1s": {"r²SCAN": 538.12, "HSE06": 538.09, "PBEsol": 538.08}}, "electronic_permittivity_in_the_slab's_middle_in_r²SCAN": 2.4, "change_of_the_vacuum_level_from_the_clean_face's_in_r²SCAN_eV": 0.53}, "lines": [{"line": "Zr 3d5/2", "atom": "Zr1", "which_is": "Zr in ZrCl4, bonded to 4 Cl, and to O of the surface", "atoms_like_it_with_itself": 1, "bond_lengths_ang": {"Cl": [2.33, 2.34, 2.36, 2.41], "surface O": [2.33]}, "height_over_the_clean_face's_outermost_heavy_atom_ang": 2.3, "binding_energy_eV": {"r²SCAN": 188.44, "HSE06": 188.44, "PBEsol": 187.99}, "shifts": [{"from": "free ZrCl4's Zr bonded to 4 Cl", "eV": {"r²SCAN": -0.91, "HSE06": -0.91, "PBEsol": -0.96}, "initial-state_part_in_r²SCAN_eV": -0.18, "final-state_part_in_r²SCAN_eV": -0.73}], "in_r²SCAN": {"bader_charge_without_and_with_the_hole_e": [2.4, 2.34], "species'_gain_of_bader_electrons_with_the_hole": 0.13, "correction_for_the_hole's_images_already_included_eV": 2.81}}, {"line": "Cl 2p3/2", "atom": "Cl2", "which_is": "Cl in ZrCl4, bonded to Zr", "atoms_like_it_with_itself": 4, "bond_lengths_ang": {"Zr": [2.36]}, "height_over_the_clean_face's_outermost_heavy_atom_ang": 1.8, "binding_energy_eV": {"r²SCAN": 204.76, "HSE06": 204.76, "PBEsol": 204.74}, "shifts": [{"from": "free ZrCl4's Cl bonded to Zr", "eV": {"r²SCAN": -1.24, "HSE06": -1.26, "PBEsol": -1.27}, "initial-state_part_in_r²SCAN_eV": -0.49, "final-state_part_in_r²SCAN_eV": -0.75}], "in_r²SCAN": {"bader_charge_without_and_with_the_hole_e": [-0.61, 0.08], "species'_gain_of_bader_electrons_with_the_hole": 0.08, "range_of_the_like_atoms'_initial-state_shifts_from_this_one_eV": [-0.3, 0.1], "correction_for_the_hole's_images_already_included_eV": 2.76}}, {"line": "O 1s", "atom": "O3", "which_is": "surface O bonded to H and Si, and to Zr of the species", "atoms_like_it_with_itself": 1, "bond_lengths_ang": {"H": [1.01], "Si": [1.65], "species Zr": [2.33]}, "hydrogen_bonds": ["donated to O, 1.56 Å from the H"], "height_over_the_clean_face's_outermost_heavy_atom_ang": 0.0, "binding_energy_eV": {"r²SCAN": 538.72, "HSE06": 538.74, "PBEsol": 538.62}, "shifts": [{"from": "the substrate's own line", "eV": {"r²SCAN": 0.6, "HSE06": 0.65, "PBEsol": 0.55}, "initial-state_part_in_r²SCAN_eV": 0.69, "final-state_part_in_r²SCAN_eV": -0.09}], "in_r²SCAN": {"bader_charge_without_and_with_the_hole_e": [-1.53, -0.91], "correction_for_the_hole's_images_already_included_eV": 2.58}}], "agreement_of_the_functionals": {"shifts_whose_sign_they_agree_on": 3, "shifts_whose_sign_they_disagree_on": 0, "their_mean_span": "0.06 eV, or 7% of the shifts' mean size"}, "clean_face's_top_atoms'_binding_energies_in_r²SCAN_eV": ["O bonded to H and Si, 0.0 Å deep: 538.27", "O bonded to H and Si, 0.3 Å deep: 538.90", "O bonded to 2 Si, 1.1 Å deep: 538.25", "O bonded to 2 Si, 1.6 Å deep: 538.41", "O bonded to 2 Si, 2.6 Å deep: 538.11"], "structure": {"about": "In Å, with z along the outward normal. The atoms with lines are numbered, and the rest of the species and the slab's nearest atoms follow.", "cell_ang": [[11.121, 0.0, 0.0], [0.937, 11.766, 0.0], [0.0, 0.0, 24.0]], "atoms": ["Zr1 0.00 0.00 0.00", "Cl2 -0.33 -2.28 -0.51", "O3 0.02 0.22 -2.32", "Cl 0.24 -0.28 2.30", "Cl 1.99 1.33 -0.24", "Cl -1.98 1.24 -0.04", "H -0.24 1.17 -2.50", "Si 0.17 -0.69 -3.69", "H 3.10 0.69 -1.96", "O -0.72 2.64 -2.73", "O 0.74 0.28 -4.84", "O 1.21 -1.88 -3.39", "H 0.03 -4.27 -2.25", "O -1.25 -1.35 -4.08", "H -1.58 2.78 -2.31", "O 3.59 0.30 -2.71", "H -2.66 -3.61 -2.28", "O -2.99 0.49 -3.46", "O 0.90 -4.43 -2.65", "O -4.03 2.54 -2.30", "O -2.27 -4.50 -2.29", "Si -2.83 -1.07 -3.87"]}, "run_times": ["the ground state of a slab in VASP, in PBEsol and then r²SCAN and then HSE06, with its answer to a field (125 atoms): 1,262 s on 16 vCPUs (Intel Xeon).", "a core hole of a slab in VASP, in PBEsol and then r²SCAN and then HSE06, 3 runs (125 atoms): 581 to 715 s each on 16 vCPUs (AMD EPYC, Intel Xeon)."]}